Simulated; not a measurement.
{"formula": "BiB2O4F", "space_group": "P3_2", "property": "Seebeck coefficient against doping and temperature", "of": {"carriers": "holes"}, "method": {"name": "Boltzmann equation at a constant relaxation time, on HSE06's bands with spin–orbit coupling, as our own script fitted them to its levels and r²SCAN's", "program": "The DFT code and BoltzTraP2 26.3.1"}, "notes": ["BoltzTraP2 interpolated the bands from 135 k-points that symmetry leaves distinct, and misses further points near the edges by about 2 meV.", "Each mass is that of one parabolic band with as many holes and the same conductivity or Seebeck coefficient.", "The values without an axis are for grains of all orientations side by side.", "While one sign of carrier conducts, the coefficient depends on how the relaxation time changes with energy, and not on its length. The second set of values has scattering in proportion to the density of states, which in doped crystals missed measurements by more, nearly always falling short, and sometimes had the wrong sign.", "Doping only moves the Fermi level in the static crystal's bands, which is crude at 10²¹ per cm³. Phonon drag and polarons are left out, and whether the crystal can be so doped or so heated isn't calculated.", "The remaining notes are on the crystal's structure and ground state.", "With spin–orbit coupling a gap in r²SCAN is usually too narrow, so it needn't be nearer the real one than the gap without."], "caution": "Some of these results are doubtful; see the notes after them.", "structure": {"cell": {"a": 6.722, "c": 6.47}, "sites": [["Bi", "3a", 0.0393, 0.4331, 0], ["B", "3a", 0.017, 0.3965, 0.4506], ["B", "3a", 0.0237, 0.9035, 0.0018], ["O", "3a", 0.0375, 0.0946, 0.886], ["O", "3a", 0.149, 0.5914, 0.3149], ["O", "3a", 0.1529, 0.3528, 0.6007], ["O", "3a", 0.3108, 0.1089, 0.6404], ["F", "3a", 0.5763, 0.1445, 0.9025]], "relaxed_in": "r²SCAN", "starting_structure": "a measured one from the Crystallography Open Database"}, "values": {"net_doping_per_cm3": [1e+18, 1e+19, 1e+20, 1e+21], "seebeck_coefficient_microvolt_per_K": {"300 K": [773, 575, 377, 186], "600 K": [831, 633, 434, 236], "900 K": [853, 655, 456, 256]}, "seebeck_coefficient_with_scattering_by_density_of_states_microvolt_per_K": {"300 K": [733, 535, 340, 167], "600 K": [822, 623, 425, 231], "900 K": [850, 652, 453, 255]}, "seebeck_coefficient_by_axis_microvolt_per_K": {"a": {"300 K": [773, 575, 378, 189], "600 K": [838, 639, 441, 243], "900 K": [860, 662, 463, 263]}, "c": {"300 K": [772, 573, 375, 181], "600 K": [818, 619, 421, 220], "900 K": [836, 638, 439, 238]}}, "conductivity_over_relaxation_time_1e18_per_ohm_m_s": {"300 K": [0.0057, 0.057, 0.56, 5.4], "600 K": [0.005, 0.05, 0.5, 4.8], "900 K": [0.0044, 0.044, 0.44, 4.3]}, "conductivity_over_relaxation_time_by_axis_1e18_per_ohm_m_s": {"a": {"300 K": [0.0057, 0.057, 0.56, 5.4], "600 K": [0.0051, 0.051, 0.51, 5.0], "900 K": [0.0046, 0.046, 0.46, 4.5]}, "c": {"300 K": [0.0057, 0.057, 0.57, 5.5], "600 K": [0.0047, 0.047, 0.47, 4.5], "900 K": [0.0038, 0.038, 0.38, 3.7]}}, "fermi_level_below_the_valence_band_top_eV": {"300 K": [-0.17, -0.11, -0.05, 0.02], "600 K": [-0.39, -0.27, -0.15, -0.02], "900 K": [-0.63, -0.45, -0.27, -0.08]}, "conductivity_mass_in_electron_masses": {"300 K": [5.0, 5.0, 5.0, 5.2], "600 K": [5.7, 5.7, 5.7, 5.8], "900 K": [6.4, 6.4, 6.5, 6.6]}, "seebeck_mass_in_electron_masses": {"300 K": [8.7, 8.7, 8.7, 8.5], "600 K": [6.8, 6.8, 6.8, 6.5], "900 K": [5.4, 5.4, 5.4, 5.1]}, "highest_power_factor_over_relaxation_time_1e10_W_per_m_K2_s": {"300 K": 19, "600 K": 27, "900 K": 28}, "doping_at_that_power_factor_per_cm3": {"300 K": 1e+21, "600 K": 1e+21, "900 K": 1e+21}, "seebeck_coefficient_at_that_power_factor_microvolt_per_K": {"300 K": 186, "600 K": 236, "900 K": 256}, "gap_of_these_bands_eV": 5.02}, "ground_state": {"method": "r²SCAN", "program": "dft", "energy_above_hull_meV_per_atom": 0, "magnetic_order": "none"}, "notes_on_the_results": {"notes": ["The bands are r²SCAN's, corrected by a fit to HSE06's own levels at 48 k-points. Near the edges the fit misses a point that is left out of it by about 9 meV, on average.", "The bands have a gap of 5.02 eV, against a gap of 4.07 eV in r²SCAN with spin–orbit coupling.", "Within 0.3 eV of their top, the valence bands have maxima at L (3 valleys), at L (3 valleys, 0.05 eV lower) and at a point near k = (0.67, −0.33, 0.4) (2 valleys, 0.17 eV lower). Here k is in the reciprocal axes of the conventional cell. Valleys with a barrier of under 15 meV between them count as one.", "The highest power factor is sought among the dopings of 10¹⁷ to 10²¹ per cm³ that give the coefficient the carriers' own sign, and leave the Fermi level within 0.5 eV of the gap. At 300, 600 and 900 K it is still rising at one of those limits.", "The remaining notes are on the crystal's structure and ground state.", "Without spin–orbit coupling, a wide gap in r²SCAN of an oxide of Bi is typically within about 10% of the measured edge of absorption."], "on_the_method": {"known_error": "In our only tests with gaps over 1 eV in r²SCAN, on three oxides and TiCoSb, whose gaps reach 2.2 eV, it fell short of all 14 measured coefficients, typically by a third."}}, "run_times": {"this_property": ["r²SCAN+SOC single point with band energies, 6 runs (24 atoms, 4×4×4 k-mesh): from 26 s (bands at 9 k-points) to 79 s (bands at 74 k-points) on 16 vCPUs (AMD EPYC), summing to 4.5 min.", "Gaussian-process model of a hybrid's correction to the bands, 4 runs: 1 to 4 s each on 4 vCPUs (AMD EPYC), summing to 8 s.", "HSE06+SOC single point with band energies, 4 runs (24 atoms, 18 k-points, light settings): from 4.4 min (bands at 9 k-points) to 6.4 min (bands at 12 k-points) on 16 vCPUs (AMD EPYC), summing to 23 min.", "BoltzTraP2, band interpolation and Boltzmann transport (24 atoms, 24 bands, 135 irreducible k-points): 8 s on 4 vCPUs (AMD EPYC).", "BoltzTraP2, band interpolation and search for valleys (24 atoms, 24 bands, 135 irreducible k-points): 4 s on 4 vCPUs (AMD EPYC).", "Together these used 7.3 vCPU-hours."]}}